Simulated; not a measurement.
{"formula": "SrInAl", "space_group": "Pnma", "property": "electric field gradients and quadrupole couplings", "method": {"name": "r²SCAN", "program": "dft", "known_error": "In our tests on 74 crystals, 83 quadrupole couplings of various elements lay typically 10% from the measured ones, and within 25% four times in five, though small ones can be far off."}, "notes": ["The gradients are for atoms at rest. Vzz is the tensor's principal value of largest size. A coupling is the size of eQVzz/h, for the isotope's tabulated quadrupole moment Q (Stone, IAEA, INDC(NDS)-0833, 2021).", "Spin–orbit coupling is left out, which can move the gradients at and beside In. In our tests it moved some heavy elements' by next to nothing, and Bi's in Bi₂Se₃ by over half."], "caution": "Some of these results are doubtful; see the notes after them.", "structure": {"cell": {"a": 8.06, "b": 4.949, "c": 8.226}, "sites": [["Sr", "4c", 0.001, 0.25, 0.2041], ["In", "4c", 0.1886, 0.25, 0.5894], ["Al", "4c", 0.3182, 0.25, 0.9118]], "relaxed_in": "r²SCAN", "starting_structure": "a calculated one from the Alexandria database"}, "values": {"sites": {"Sr": {"Vzz_1e21_V_per_m2": 2.22, "asymmetry": 0.14, "isotope": "87Sr", "quadrupole_coupling_size_MHz": 16.4, "highest_NQR_line_MHz": 2.73}, "In": {"Vzz_1e21_V_per_m2": -2.23, "asymmetry": 0.9, "isotope": "115In", "quadrupole_coupling_size_MHz": 41.7, "highest_NQR_line_MHz": 6.47}, "Al": {"Vzz_1e21_V_per_m2": -0.58, "asymmetry": 0.94, "Vzz_axis": "at 34° to its shortest bond (to In)", "isotope": "27Al", "quadrupole_coupling_size_MHz": 2.04, "highest_NQR_line_MHz": 0.546}}}, "ground_state": {"method": "r²SCAN", "program": "dft", "energy_above_hull_meV_per_atom": 17, "magnetic_order": "none"}, "notes_on_the_results": {"notes": ["By Löwdin's projections, Al's p orbital along the axis of Vzz holds 0.75 electrons, and the two across it 0.70 each on average. These counts move charge from anions to cations, so they compare only between sites with like neighbours, and to about 0.03 electron. In our tests an imbalance of under 0.2 electron followed the gradient poorly.", "At Sr and In, a coarser mesh of k-points may change the gradient by up to a quarter, or by 0.04 × 10²¹ V/m² where it is small.", "Where the asymmetry is near 1, Vzz's sign and axis say little."]}, "run_times": {"this_property": ["r²SCAN single point with electric field gradients, 2 runs (12 atoms): 7 s (300 k-points) and 15 s (576 k-points) on 16 vCPUs (AMD EPYC).", "r²SCAN single point (12 atoms, 300 k-points): 11 s on 16 vCPUs (AMD EPYC).", "Together these used 8.8 vCPU-minutes."]}}